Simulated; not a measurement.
{"formula": "FeRh4Zn2Ge", "space_group": "P4/mmm", "property": "band gap", "method": {"name": "HSE06, without phonons or spin–orbit coupling", "program": "our DFT code", "known_error": "In our tests HSE06 closed several narrow gaps, of up to 0.3 eV, and an optical one of 0.75 eV. A zero can also be false where the real crystal has a lower symmetry."}, "notes": ["The remaining notes are on the crystal's structure and ground state.", "r²SCAN puts the magnetic metals Cr, Fe and Co too low in energy beside many of their compounds, so one that has been made can seem unstable, most of all where that element is among its competing phases.", "r²SCAN can give a metal moments that are too large, or that the real one lacks, and can choose the wrong order."], "structure": {"cell": {"a": 4.222, "c": 5.976}, "sites": [["Fe", "1a", 0, 0, 0], ["Rh", "4i", 0, 0.5, 0.2545], ["Zn", "1b", 0, 0, 0.5], ["Zn", "1c", 0.5, 0.5, 0], ["Ge", "1d", 0.5, 0.5, 0.5]], "relaxed_in": "r²SCAN", "starting_structure": "a calculated one from the Open Quantum Materials Database"}, "values": {"band_gap_eV": 0.0}, "ground_state": {"method": "r²SCAN", "program": "our DFT code", "energy_above_hull_meV_per_atom": 2, "band_gap_eV": 0.0, "magnetic_order": "ferromagnetic"}, "repeats": [{"of": "relaxation and ground state", "report": ["VASP relaxed FeRh₄Zn₂Ge again in r²SCAN, from our DFT code's structure but with its own starting spins, with VASP's own PAW files and energies of the elements. Our DFT code's values are in brackets.", "It has space group P4/mmm, with a = 4.223 Å (4.222 Å), c = 5.981 Å (5.976 Å).", "Formation energy: −0.492 eV per atom (−0.494).", "Volume: 13.33 Å³ per atom (13.32).", "Gap in HSE06: 0.00 eV (0.00).", "Gap in r²SCAN: 0.00 eV (0.00).", "Net moment: 4.56 μB per formula unit (4.57).", "Largest site moment: 3.47 μB (3.47).", "Magnetism: ferromagnetic, with a net moment of 4.56 μB per formula unit (μ₀M = 0.498 T). The moments within atomic spheres, whose radii are about 0.4 of each atom's shortest bond and so grow with it, are Fe 3.47, Rh 0.33 μB.", "This is the lowest state found from nine collinear starts. On the structure relaxed from parallel spins, rougher runs with fewer k-points give the states these energies in meV per Fe, by the share of Fe–Fe pairs that are opposed: parallel, 0; none at 4.23 Å and 1/6 at 5.97 Å, +58; none at 4.23 Å and 1/3 at 5.97 Å, +75; half at 4.23 Å and all at 5.97 Å, +130; all at 4.23 Å and none at 5.97 Å, +131. With each relaxed and with the full k-points, the best other state (none at 4.23 Å and 1/3 at 5.97 Å) lies 51 meV per Fe higher. The list leaves out further states, from +145 up."], "run_times": {"this_calculation": ["The learned potential PET-OMat, finite-difference Hessian to precondition DFT's relaxation, 3 runs: from 7 s (8 atoms) to 8 s (16 atoms) on 4 vCPUs, summing to 23 s.", "Our DFT code, HSE06 single point with band energies (8 atoms, 3×3×3 k-mesh, bands at 3 k-points, spin-polarised): 45 s on 16 vCPUs (AMD EPYC)."]}}], "notes_on_the_results": {"notes": ["Neither spin has a gap at the Fermi level in HSE06."]}, "run_times": {"this_property": ["Our DFT code, HSE06 single point with band energies (8 atoms, 245 k-points, bands at 12 k-points, spin-polarised): 8.8 min on 16 vCPUs (AMD EPYC).", "Our DFT code, HSE06 single point (8 atoms, 245 k-points, spin-polarised): 1.9 min on 16 vCPUs (AMD EPYC).", "Together these used 2.9 vCPU-hours."]}}